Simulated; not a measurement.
{"material": "a (001) superlattice of rock-salt MgO and ZnO, with 2 and 2 planes of cations in turn, stress-free", "wanted": "its permittivity, soft modes and gap, as a capacitor's dielectric", "series": ["a (001) superlattice of rock-salt MgO and another oxide, with 2 and 2 planes of cations in turn, stress-free: that oxide changes", "a (001) superlattice of rock-salt MgO and ZnO, stress-free: the number of planes of each changes", "a (hkl) superlattice of rock-salt MgO and ZnO, with 2 and 2 planes of cations in turn, stress-free: the layers' plane changes"], "method": "Plane-wave PAW DFT in VASP 6.6.1 (a patched build, r10), at 0 K and without spin, in a neutral periodic cell, Mg₄Zn₄O₈. It has a cutoff of 600 eV, mostly the GW potentials, a correction for Pulay stress, and 18 k-points, moved a quarter of a step off Γ. The learned potential PET-MAD searched for distortions from 34 shaken starts, and PBEsol relaxed its lowest minimum. Each functional relaxed the atoms and the lattice itself, and went on downhill wherever a vibration at Γ was unstable, alone or with a strain, whose stiffness was taken from the learned potential. So only distortions with this cell's period were tried. Force constants are by central differences: along all 45 directions in PBEsol, and along the soft and polar ones (6 in r²SCAN+rVV10 and 6 in the LDA) in the others, with PBEsol's between the rest. Optical permittivities and Born charges are by perturbation theory, which VASP doesn't have for meta-GGAs. So each permittivity that is labelled r²SCAN+rVV10 has that functional's structure and forces, but PBEsol's optical part and Born charges on that structure. For fields of 1 MV/cm, the atoms are relaxed at fixed strain under the field's forces on their zero-field Born charges, with the symmetry that the field leaves. Gaps are on a finer mesh through Γ. A hybrid's is for the r²SCAN+rVV10 structure, as PBEsol's gap there plus the hybrid's change from it on a coarse mesh. The dielectric-dependent hybrid is PBE0 with its share of exact exchange set to 1 over PBEsol's mean optical permittivity there. In r²SCAN+rVV10 the force on an atom of Zn has a numerical ripple as it crosses the real-space grid. That was measured by sliding the whole crystal rigidly, at one k-point, and taken off the force constants, though some of it remains in the structure and in the values in a field. ", "definitions": "Permittivities are relative and at fixed strain, for one domain with classical ions at 0 K, and have no part from moving walls, hopping defects or carriers. a, b and c are the conventional axes of the ideal rock-salt structure, as this cell deforms them. Where it shears them, values along a, b and c are along the three perpendicular directions that lie nearest to them. A mean is a third of the trace. A numerical range is for every force constant being 0.1 eV/Å² stiffer or softer, and a permittivity is given as over a value where a direction that carries a dipole is too flat to resolve. The permittivity between two fields is the change in electric displacement over the change in field, each applied to the relaxed cell. An axis's soft mode is the lowest transverse vibration that gives at least a tenth of the ions' permittivity along it, or else the one that gives most. Where several give about a tenth, a slight change in the forces can change which that is. A negative frequency is an imaginary one. A polar distortion is one that allows a polarisation which the ions on their ideal sites wouldn't, and may be only a dopant's off-centring. Shifts are from the nearest ideal sites, less the anions' mean shift. Their polarisation has no part from the electrons, and includes that of the atoms that move around a dopant or vacancy, which isn't ferroelectricity. Space groups hold within 0.012 Å, and coordinations are Hoppe's effective ones. A cell's framework is the bonds of the cations on Mg's sites, up to 1.3 times each one's mean length. The cell counts as its phase while it keeps most of the ideal framework's bonds, gains few others, and keeps roughly its shape, so it may be tilted, distorted, or rebuilt around a dopant.", "known_errors": ["Against measurements, where the first method is judged by marks that were set beforehand. In these checks alone, a cell with any polar distortion counts as having a 1/ε of 0, since none of the measured crystals is ferroelectric.", "1/ε of rock-salt oxides at room temperature, in r²SCAN+rVV10, PBEsol and the LDA: 4 values are off by a mean 20%, 32% and 29%, or with signs −18%, −32% and −27% (mark 20%). That passes.", "1/ε between undoped oxides or their axes, in r²SCAN+rVV10, PBEsol and the LDA: 20 changes are off by 23%, 24% and 26% of their mean size (mark 50%); the sign is right in 20, 20 and 20 of 20 (mark 80%). That passes. Scored again afterwards, with each polar cell's own permittivity: 20 changes are off by 24%, 26% and 26% of their mean size; the sign is right in 20, 19 and 20 of 20.", "The permittivity in a field has no check against measurements for such oxides.", "Undoped oxides' soft modes at room temperature, in r²SCAN+rVV10, PBEsol and the LDA: 11 values are off by a mean 17%, 27% and 15%, or with signs −14%, −27% and −9% (mark 15%). That misses.", "Undoped oxides' lattice constants at room temperature, in r²SCAN+rVV10, PBEsol and the LDA: 12 values are off by a mean 0.2%, 0.3% and 1.2%, or with signs −0.2%, −0.3% and −1.2% (mark 0.5%). That passes.", "Undoped oxides' optical permittivity, which for the first method is PBEsol's on its structure, in r²SCAN+rVV10, PBEsol and the LDA: 7 values are off by a mean 15%, 16% and 15%, or with signs 15%, 16% and 15% (mark 10%). That misses.", "Undoped oxides' gaps, mostly optical ones, in HSE06, the dielectric-dependent hybrid, r²SCAN+rVV10, PBEsol and the LDA: 18 values are off by a mean 8%, 6%, 29%, 42% and 40%, or with signs −2.6%, 3.0%, −29%, −42% and −40% (mark 10%); 11 changes are off by 38%, 20%, 38%, 48% and 43% of their mean size (mark 50%); the sign is right in 10, 11, 10, 9 and 10 of 11 (mark 80%). That passes.", "No superlattice has a check against measurements.", "Measured films of about Mg₁₃Be₃O₁₆ have a permittivity of 18 (Lee and others), nearly twice MgO's, which this method misses: r²SCAN+rVV10 gives about 9.6, against MgO's 9.5.", "A finer k-mesh moved a soft mode's force constant by up to 0.1 eV/Å² in rutile, anatase and SrTiO₃, which is about 3% of a permittivity of 100, and 30% of one of 1,000. Equivalent axes can differ by as much. Four cases were repeated whole on finer meshes, which moved their gaps by under 1%.", "In the first 63 repeats in Quantum ESPRESSO, with other potentials, PBEsol's 1/ε differed by a median 3%. Soft crystals differed more: KTaO₃'s permittivity was about 330 here and 2,500 there, and BaO's 109 and 75.", "The learned potential slightly favours polar forms. Of the first 135 cells that were searched again from another seed, two ended lower, by 1 and 4 meV per formula unit. "], "static_permittivity_normal_to_the_layers": {"r²SCAN+rVV10": 14.0, "PBEsol": 15.1, "LDA": 14.0}, "static_permittivity_along_a_b_c": {"r²SCAN+rVV10": [14.8, 14.8, 14.0], "PBEsol": [16.8, 16.8, 15.1], "LDA": [15.5, 15.5, 14.0]}, "mean_static_permittivity": {"r²SCAN+rVV10": 14.5, "PBEsol": 16.2, "LDA": 15.0}, "optical_permittivity_along_a_b_c": {"PBEsol on the r²SCAN+rVV10 structure": [4.21, 4.21, 4.01], "PBEsol": [4.23, 4.23, 4.04], "LDA": [4.11, 4.11, 3.92]}, "normal to the layers": {"static_permittivity's_numerical_range": {"r²SCAN+rVV10": [13.9, 14.1], "PBEsol": [15.0, 15.3], "LDA": [13.9, 14.1]}, "permittivity_between_fields_of_±1_MV_per_cm": {"r²SCAN+rVV10": 13.5, "PBEsol": 15.1, "LDA": 14.0}, "polarisation_gained_in_each_field_uC_per_cm2": {"r²SCAN+rVV10": [1.11, 1.11], "PBEsol": [1.25, 1.25], "LDA": [1.15, 1.15]}, "energy_stored_in_each_field_J_per_cm3": {"r²SCAN+rVV10": [0.55, 0.55], "PBEsol": [0.62, 0.62], "LDA": [0.58, 0.58]}}, "soft_mode_along_a_b_c_per_cm": {"r²SCAN+rVV10": [320, 320, 243], "PBEsol": [291, 291, 231], "LDA": [307, 307, 243]}, "its_share_of_the_ions'_permittivity": {"r²SCAN+rVV10": [0.79, 0.79, 0.38], "PBEsol": [0.76, 0.76, 0.4], "LDA": [0.75, 0.75, 0.39]}, "the_cell's_lowest_and_highest_optical_vibration_per_cm": {"PBEsol": [120, 566]}, "gap_eV": {"r²SCAN+rVV10": 2.74, "PBEsol": 1.99, "LDA": 2.24, "HSE06": 3.95, "dielectric-dependent hybrid": 4.59}, "dielectric-dependent_hybrid's_share_of_exact_exchange": 0.241, "space_group": {"r²SCAN+rVV10": "P4/nmm", "PBEsol": "P4/nmm", "LDA": "P4/nmm"}, "a_b_c_A": {"r²SCAN+rVV10": [4.226, 4.226, 4.224], "PBEsol": [4.244, 4.244, 4.235], "LDA": [4.194, 4.194, 4.186]}, "angles_deg": {"r²SCAN+rVV10": [90.0, 90.0, 90.0], "PBEsol": [90.0, 90.0, 90.0], "LDA": [90.0, 90.0, 90.0]}, "volume_per_formula_unit_A3": {"r²SCAN+rVV10": 18.86, "PBEsol": 19.07, "LDA": 18.41}, "mean_polar_shift_of_Mg_along_a_b_c_A": {"r²SCAN+rVV10": [0.0, 0.0, 0.0], "PBEsol": [0.0, 0.0, 0.0], "LDA": [0.0, 0.0, 0.0]}, "what_explains_them_in_r²SCAN+rVV10": {"by_element": {"Mg": {"mean_bond_A": 2.105, "shortest_bond_A": 2.089, "coordination": 6.0, "largest_shift_A": 0.0, "mean_PBEsol_born_charge_along_a_b_c_e": [1.98, 1.98, 2.2]}, "Zn": {"mean_bond_A": 2.12, "shortest_bond_A": 2.113, "coordination": 6.0, "largest_shift_A": 0.0, "mean_PBEsol_born_charge_along_a_b_c_e": [2.38, 2.38, 2.12]}, "O": {"largest_shift_A": 0.02, "mean_PBEsol_born_charge_along_a_b_c_e": [-2.18, -2.18, -2.16]}}, "framework's_bonds": {"ideal": 48, "lost": 0, "new": 0}, "valence_edge": {"over_the_mean_potential_at_the_oxygen_cores_eV": 122.58, "elements'_shares": {"O": 0.67, "Zn": 0.33}}, "conduction_edge": {"over_the_mean_potential_at_the_oxygen_cores_eV": 125.32, "elements'_shares": {"Zn": 0.48, "O": 0.44, "Mg": 0.09}}}, "changes": {"from": "rock-salt MgO, stress-free", "1000 over the mean static permittivity": {"r²SCAN+rVV10": -36.9, "PBEsol": -37.4, "LDA": -39.7, "methods_agree_on_the_sign": "yes"}, "the gap, in eV": {"r²SCAN+rVV10": -3.01, "PBEsol": -2.66, "LDA": -2.8, "HSE06": -2.71, "dielectric-dependent hybrid": -3.52, "methods_agree_on_the_sign": "yes"}}, "r²SCAN+rVV10_structure": {"cell_A": [[4.226, 0.0, 0.0], [0.0, 4.226, 0.0], [0.0, 0.0, 8.448]], "fractional_positions": {"Mg": "0.0000 0.0000 0.9997; 0.0000 0.5000 0.2503; 0.5000 0.0000 0.2503; 0.5000 0.5000 0.9997", "Zn": "0.0000 0.0000 0.4996; 0.0000 0.5000 0.7504; 0.5000 0.0000 0.7504; 0.5000 0.5000 0.4996", "O": "0.5000 0.5000 0.2471; 0.5000 0.0000 0.0029; 0.0000 0.5000 0.0029; 0.0000 0.0000 0.2471; 0.5000 0.5000 0.7524; 0.5000 0.0000 0.4976; 0.0000 0.5000 0.4976; 0.0000 0.0000 0.7524"}}, "run_times": ["a search with the learned potential PET-MAD, 3 runs (8 to 16 atoms): 26 to 43 s each on 16 vCPUs (AMD EPYC).", "PBEsol relaxation in VASP, 6 runs (8 to 16 atoms): 9 to 93 s each on 16 vCPUs (AMD EPYC, Intel Xeon).", "PBEsol forces on displaced atoms in VASP, 2 runs (16 atoms): 86 to 236 s each on 16 vCPUs (AMD EPYC, Intel Xeon).", "r²SCAN+rVV10 relaxation in VASP, 3 runs (8 to 16 atoms): 81 to 498 s each on 16 vCPUs (AMD EPYC, Intel Xeon).", "PBEsol permittivity and Born charges by perturbation theory in VASP, 3 runs (16 atoms): 111 to 199 s each on 16 vCPUs (AMD EPYC, Intel Xeon).", "r²SCAN+rVV10 forces on displaced atoms in VASP, 2 runs (16 atoms): 383 to 758 s each on 16 vCPUs (AMD EPYC).", "r²SCAN+rVV10 forces on a crystal that slides across the grid in VASP (16 atoms): 133 s on 16 vCPUs (Intel Xeon).", "r²SCAN+rVV10 relaxation under constant forces in VASP (16 atoms): 330 s on 16 vCPUs (AMD EPYC).", "r²SCAN+rVV10 levels on a fine mesh in VASP (16 atoms): 330 s on 16 vCPUs (AMD EPYC).", "PBEsol relaxation under constant forces in VASP (16 atoms): 56 s on 16 vCPUs (Intel Xeon).", "PBEsol levels on a fine mesh in VASP, 4 runs (8 to 16 atoms): 38 to 176 s each on 16 vCPUs (AMD EPYC, Intel Xeon).", "LDA relaxation in VASP, 3 runs (8 to 16 atoms): 22 to 109 s each on 16 vCPUs (AMD EPYC, Intel Xeon).", "LDA forces on displaced atoms in VASP, 2 runs (16 atoms): 42 to 221 s each on 16 vCPUs (AMD EPYC).", "LDA permittivity and Born charges by perturbation theory in VASP (16 atoms): 133 s on 16 vCPUs (Intel Xeon).", "LDA relaxation under constant forces in VASP (16 atoms): 115 s on 16 vCPUs (AMD EPYC).", "LDA levels on a fine mesh in VASP (16 atoms): 159 s on 16 vCPUs (AMD EPYC).", "HSE06 single point in VASP, 3 runs (8 to 16 atoms): 93 to 351 s each on 32 vCPUs (AMD EPYC, Intel Xeon).", "dielectric-dependent hybrid single point in VASP (16 atoms): 352 s on 32 vCPUs (AMD EPYC)."]}